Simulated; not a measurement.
{"formula": "GdBiCu2O2Se2", "space_group": "P4mm", "property": "band gap", "method": {"name": "HSE06, without phonons or spin–orbit coupling", "program": "dft", "known_error": "In our tests on 56 compounds of Tl, Pb or Bi, HSE06 without spin–orbit coupling missed the measured gap by 0.5 eV on average, and was usually too wide."}, "notes": ["Whether the gap is direct is judged in the zone of the magnetic cell, which is twice as large as the crystal's primitive cell and folds its bands.", "Spin–orbit coupling, which is left out, may narrow or close this gap.", "In our tests on 266 insulators with bismuth, it took 0.45 eV off the gap in the median, and up to 1.7.", "HSE06 with spin–orbit coupling isn't set up here for magnets.", "The remaining notes are on the crystal's structure and ground state.", "r²SCAN binds monovalent Cu in oxides too weakly against divalent Cu and the metal, by about 0.1 eV for each Cu atom in our test against measurement. So it makes Cu₂O unstable against CuO and Cu, though the real one is stable.", "The ground state's two gaps alone don't show whether spin–orbit coupling has inverted the bands.", "r²SCAN can choose the wrong magnetic order, or give one to a crystal that really has none."], "values": {"band_gap_eV": 1.35, "gap_type": "direct", "least_direct_gap_eV": 1.35, "band_gap_with_spin_orbit_eV": null}, "structure": {"cell": {"a": 3.911, "c": 8.881}, "sites": [["Gd", "1a", 0, 0, 0], ["Bi", "1b", 0.5, 0.5, 0.2722], ["Cu", "2c", 0.5, 0, 0.6472], ["O", "2c", 0.5, 0, 0.1363], ["Se", "1a", 0, 0, 0.4755], ["Se", "1b", 0.5, 0.5, 0.8259]], "relaxed_in": "r²SCAN", "starting_structure": "a calculated one from the Open Quantum Materials Database"}, "ground_state": {"method": "r²SCAN", "program": "dft", "energy_above_hull_meV_per_atom": 21, "band_gap_eV": 0.76, "band_gap_with_spin_orbit_eV": 0.48, "magnetic_order": "antiferromagnetic"}, "run_times": {"this_property": ["HSE06 single point with band energies (16 atoms, 32 k-points, bands at 1 k-point, spin-polarised): 95 s on 16 vCPUs (Intel Xeon)."]}}